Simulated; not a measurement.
{"formula": "AgIrF7", "space_group": "Pnma", "property": "relaxed structure and formation energy", "method": {"name": "r²SCAN", "program": "our DFT code", "known_error": "On oxides and halides in our tests, it missed measured formation enthalpies by 0.07 eV per atom and volumes by 1% on average. Its competing phases and elements may have used any of our builds. Put on one zero, their energies agreed within 0.13 meV per atom in nine of ten, but about one magnetic run in fifty ended in another state."}, "notes": ["A learned potential took the relaxation's first steps, and DFT finished it. No distortion of lower symmetry was looked for, except any that an order of spins or orbitals brings, so the crystal may be unstable against one.", "The values with spin–orbit coupling rest on a further run, with no atom moved and the spins started along c. All the others leave it out. In our tests on six compounds, our DFT code and VASP differed by 0.01 eV per atom on average in the coupling's effect on the formation energy.", "The hull is built from a list of measured and predicted phases of these elements, in the same method. Most of those were relaxed by a learned potential and then loosely by DFT, which in a few left the potential's cell as it was.", "In our tests the cohesive energies of 22 transition metals missed by 0.4 eV per atom on average, and a compound carries its elements' errors in proportion.", "A label such as F1 counts that element's sites, in the structure's order.", "The formation energy is relative to fcc Ag, fcc Ir and F₂ molecules.", "Our list of phases has no other structure of this formula, so none was compared.", "The magnetic orders were compared without spin–orbit coupling, which is strong on Ir, and can change which is lowest.", "r²SCAN can choose the wrong magnetic order, or give one to a crystal that really has none."], "caution": "Some of these results are doubtful; see the notes after them.", "structure": {"cell": {"a": 7.891, "b": 7.078, "c": 10.386}, "sites": [["Ag", "4c", 0.1495, 0.25, 0.245], ["Ir", "4c", 0.3057, 0.25, 0.5587], ["F", "4c", 0.0208, 0.25, 0.0154], ["F", "4c", 0.0946, 0.25, 0.6318], ["F", "4c", 0.401, 0.25, 0.2039], ["F", "8d", 0.1189, 0.5657, 0.1793], ["F", "8d", 0.2352, 0.0674, 0.4365]], "relaxed_in": "r²SCAN", "before_relaxation": {"source": "a measured one from the Crystallography Open Database", "space_group": "Pnma", "cell": {"a": 7.628, "b": 7.067, "c": 10.253}, "sites": [["Ag", "4c", 0.1368, 0.25, 0.2431], ["Ir", "4c", 0.2986, 0.25, 0.5596], ["F", "4c", 0.023, 0.25, 0.0179], ["F", "4c", 0.082, 0.25, 0.632], ["F", "4c", 0.387, 0.25, 0.1931], ["F", "8d", 0.1234, 0.563, 0.1776], ["F", "8d", 0.2256, 0.067, 0.4364]]}}, "values": {"formation_energy_eV_per_atom": -1.564, "energy_above_hull_meV_per_atom": 7, "cohesive_energy_eV_per_atom": 3.36, "band_gap_eV": 0.2, "gap_is_direct": true, "least_direct_gap_eV": 0.2, "density_g_per_cm3": 4.96, "volume_Å3_per_atom": 16.11, "magnetic_order": "antiferromagnetic", "kind_of_order_is_decided_in_this_method": true, "net_moment_μB_per_formula_unit": 0.0, "formation_energy_with_spin_orbit_eV_per_atom": -1.584, "band_gap_with_spin_orbit_eV": 0.23, "dimensions_of_bonding": 3, "is_polar": false, "nearest_neighbours_Å": {"Ir–F": 1.83, "Ag–F": 2.03}, "neighbours": {"Ag": "7 F (2 at 2.03 and 5 at 2.35 to 2.59 Å, the nearest two 177° apart) [distorted AgF₇ pentagonal bipyramid]", "Ir": "6 F at 1.83 to 1.90 Å [IrF₆ octahedron, angles 86 to 94°]", "F1, F4 and F5": "1 Ir at 1.86 to 1.90 Å and 1 Ag at 2.35 to 2.59 Å (Ir–F–Ag 105 to 144°)", "F2": "1 Ir at 1.83 Å", "F3": "2 Ag at 2.03 Å (153° apart)"}, "shortest_distances_of_other_pairs_Å": {"Ag–Ir": 3.48, "Ag–Ag": 3.95}, "lowest_mixture_of_other_formulas": [{"formula": "AgIrF6", "space_group": "R-3", "share_of_atoms": 0.444, "formation_energy_eV_per_atom": -1.606, "structure_is_from": "OQMD"}, {"formula": "IrF6", "space_group": "Pnma", "share_of_atoms": 0.389, "formation_energy_eV_per_atom": -1.634, "structure_is_from": "the Materials Project"}, {"formula": "AgF2", "space_group": "Pbca", "share_of_atoms": 0.167, "formation_energy_eV_per_atom": -1.328, "structure_is_from": "the Materials Project"}], "energy_above_that_mixture_meV_per_atom": 7}, "measured": ["Measured at an unlisted temperature: a = 7.628 Å, b = 7.067 Å and c = 10.253 Å (Lucier et al., Inorganic Chemistry, 1995; COD 4331395). The relaxed volume is 5.0% larger. In the measured cell, the relaxed fractional coordinates put every atom within 0.16 Å of its measured place.", "Measured: volume 15.35 Å³/atom (diffraction)."], "notes_on_the_results": {"notes": ["Through its 7 F, Ag shares an edge with 1 Ir, and corners with 2 Ag and 3 Ir. Through its 6 F, Ir shares an edge with 1 Ag, and corners with 3 Ag.", "The relaxed crystal is itself among the listed phases, one from the Materials Project, and the Materials Project or the COD lists a sample in its space group.", "The band gap is direct, at the zone-boundary point k = (0.5, 0, 0). The valence bands are as high at a point near k = (0, 0.2, 0), to within 0.01 eV. Here k is in the reciprocal axes of the conventional cell.", "Spin–orbit coupling changes the gap by at most a third, and on average narrows the direct gaps by under a third of the least one, so the bands are taken not to be inverted by it. Its band edges weren't searched for again with spin–orbit coupling, so its gap with that may be too wide.", "Without a U, the gap in r²SCAN of a compound with moments on an open d shell can be several times too narrow."]}, "run_times": {"relaxation_and_ground_state": ["The learned potential PET-MAD, first guess at the structure, which DFT may not use (36 atoms): 19 s on 4 vCPUs (Intel Xeon).", "Our DFT code, r²SCAN single point, 37 runs: from 10 s (36 atoms, 72 k-points, light settings) to 59 s (36 atoms, 72 k-points, spin-polarised) on 16 vCPUs (AMD EPYC), summing to 24 min.", "Our DFT code, r²SCAN relaxation, 2 runs (36 atoms, spin-polarised): 56 s (72 k-points, 8 steps) and 68 s (36 k-points, 6 steps) on 16 vCPUs (AMD EPYC).", "Our DFT code, r²SCAN single point, 22 runs (36 atoms, 72 k-points, spin-polarised, light settings): 57 s to 3.1 min each on 16 vCPUs (AMD EPYC), summing to 41 min.", "Our DFT code, r²SCAN single point with band energies, 3 runs (36 atoms, spin-polarised): from 37 s (24 k-points, bands at 13 k-points) to 1.8 min (72 k-points, bands at 74 k-points) on 16 vCPUs (AMD EPYC), summing to 3.4 min.", "Our DFT code, r²SCAN+SOC single point with band energies (36 atoms, 24 k-points, bands at 13 k-points): 5.5 min on 16 vCPUs (AMD EPYC).", "Together these used 20 vCPU-hours."]}}